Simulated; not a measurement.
{"formula": "FeNbO4", "space_group": "C2/m", "property": "vacancy", "of": {"defect": "O vacancy", "site": ["O", "4i", 0.2568, 0, 0.6472], "charge": 0}, "method": {"name": "r²SCAN+U (U = 2.5 eV on Fe) supercell, relaxed in a fixed cell", "program": "dft", "known_error": ""}, "notes": ["It is in an antiferromagnetic supercell of 96 atoms that repeats every 10.2 Å.", "With a U, the energy of elemental O has a shift that is fitted to measured formation enthalpies.", "In the compound the chemical potential of O is at most its element's, and wherever it is lower, the vacancy costs less by as much.", "Only the neutral defect was calculated, though in a crystal with a gap a charged one may cost less.", "An element's sites are numbered in the order in which the structure lists them.", "The remaining notes are on the crystal's structure and ground state.", "In our tests on oxides, the gap in r²SCAN with a U missed measured ones by 0.5 eV on average, and was about as often too wide as too narrow.", "r²SCAN+U can choose the wrong magnetic order, or give one to a crystal that really has none."], "values": {"formation_energy_with_its_atom_put_in_its_element_eV": 3.98, "element_as": "O₂'s fitted energy", "change_of_net_moment_muB": 0.0}, "structure": {"cell": {"a": 12.549, "b": 3.838, "c": 6.694, "beta": 107.55}, "sites": [["Fe", "4i", 0.1985, 0, 0.3103], ["Nb", "4i", 0.1032, 0, 0.7279], ["O", "4i", 0.054, 0, 0.3657], ["O", "4i", 0.137, 0, 0.0091], ["O", "4i", 0.2568, 0, 0.6472], ["O", "4i", 0.3651, 0, 0.2988]], "relaxed_in": "r²SCAN+U (U = 2.5 eV on Fe)", "starting_structure": "a calculated one from the Materials Project"}, "ground_state": {"method": "r²SCAN+U", "program": "dft", "energy_above_hull_meV_per_atom": 0, "magnetic_order": "antiferromagnetic"}, "notes_on_the_results": {"notes": ["Of the sites that DFT relaxed, the cheapest is O3.", "Relaxing moves the nearest atoms: 3 Fe by 0.08 Å outwards on average; 1 Nb by 0.14 Å outwards.", "The crystal's gap in r²SCAN+U is 2.71 eV, and the vacancy leaves 2.0 electrons in it, about 0.4 eV above the valence band, and 2.0 electrons in it, about 1.3 eV above the valence band.", "Taken as a simple anion's, the vacancy frees two electrons. A U can hold them on single atoms, so relaxations were started with them on chosen atoms, and with none chosen. In the lowest, they go mainly to 2 Fe at 2.0 Å from the empty site. The moment within those atoms' spheres is 3.4 μB, against 3.9 in the crystal. Of the three starts, two ended in that state. The start on 1 Fe at 2.0 Å and 1 Fe at 4.4 Å ended with them on 1 Fe at 2.0 Å and 1 Fe at 4.4 Å, 0.31 eV higher. Other placements may be lower.", "A learned potential (PET-OMat) gave DFT its first guesses, and found no other low minimum by pushing the atoms around this vacancy. Also relaxed: O2 from a pushed guess, 0.42 eV higher (its largest move is Nb's 0.54 Å, its shortest new contact is Nb–O at 1.89 Å and its highest filled level lies about 1.7 eV above the valence band); O2 from its first guess, 0.50 eV higher (its largest move is Nb's 0.49 Å, its shortest new contact is Nb–O at 1.91 Å and its highest filled level lies about 1.9 eV above the valence band); O1, 0.64 eV higher (its largest move is O's 0.57 Å and its highest filled level lies about 1.4 eV above the valence band); O4, 0.73 eV higher."]}, "run_times": {"this_property": ["The learned potential PET-OMat, relaxations of a supercell with a vacancy (95 atoms, 4 defect positions): 1.9 min on 16 vCPUs (Intel Xeon).", "r²SCAN+U relaxation in a fixed cell, 16 runs (6 k-points, spin-polarised): from 1.8 min (95 atoms, 7 steps) to 11 min (95 atoms, 9 steps) on 16 vCPUs, summing to 79 min.", "r²SCAN+U single point, 3 runs (spin-polarised): from 5 s (24 atoms, 24 k-points) to 1.8 min (95 atoms, 18 k-points) on 16 vCPUs, summing to 2.2 min.", "Together these used 22 vCPU-hours.", "Its runs, timed or not, include those on the perfect crystal, but not any shared ones behind its element's energy."]}}